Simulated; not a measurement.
{"formula": "Ho2CuGe6", "space_group": "Amm2", "property": "electric field gradients and quadrupole couplings", "method": {"name": "r²SCAN", "program": "our DFT code", "known_error": "In our tests on 74 crystals, 83 quadrupole couplings of various elements lay typically 10% from the measured ones, and within 25% four times in five, though small ones can be far off."}, "notes": ["The gradients are for atoms at rest. Vzz is the tensor's principal value of largest size. A coupling is the size of eQVzz/h, for the isotope's tabulated quadrupole moment Q (Stone, IAEA, INDC(NDS)-0833, 2021). A site's number counts its element's sites in the structure's order.", "In our tests on five metals of lanthanides with 4f in the core, each relaxed in both codes, our DFT code's and VASP's gradients at atoms other than the lanthanide and Pt differed by up to a quarter, and small ones and their asymmetries by more.", "Any hyperfine field from the 4f moments of Ho is left out.", "The remaining notes are on the crystal's structure and ground state.", "Ho is calculated as trivalent, with its 4f electrons held in the core, so their moment and levels are left out. Its PAW file is pslibrary's, regenerated with an added f projector that was set by agreement with VASP."], "caution": "Some of these results are doubtful; see the notes after them.", "structure": {"cell": {"a": 4.061, "b": 3.996, "c": 21.221}, "sites": [["Ho", "2a", 0, 0, 0], ["Ho", "2a", 0, 0, 0.3343], ["Cu", "2b", 0.5, 0, 0.5553], ["Ge", "2a", 0, 0, 0.6152], ["Ge", "2a", 0, 0, 0.731], ["Ge", "2b", 0.5, 0, 0.1157], ["Ge", "2b", 0.5, 0, 0.232], ["Ge", "2b", 0.5, 0, 0.4469], ["Ge", "2b", 0.5, 0, 0.8753]], "relaxed_in": "r²SCAN", "starting_structure": "a calculated one from the Materials Project"}, "values": {"sites": {"Ho1": {"Vzz_1e21_V_per_m2": null}, "Ho2": {"Vzz_1e21_V_per_m2": null}, "Cu": {"Vzz_1e21_V_per_m2": -0.98, "asymmetry": 0.26, "Vzz_axis": "along c (towards a neighbouring Ge)", "isotope": "63Cu", "quadrupole_coupling_size_MHz": 5.22, "highest_NQR_line_MHz": 2.64}, "Ge1": {"Vzz_1e21_V_per_m2": -9.35, "asymmetry": 0.49, "isotope": "73Ge", "quadrupole_coupling_size_MHz": 44.3, "highest_NQR_line_MHz": 7.24}, "Ge2": {"Vzz_1e21_V_per_m2": 6.58, "asymmetry": 0.8, "isotope": "73Ge", "quadrupole_coupling_size_MHz": 31.2, "highest_NQR_line_MHz": 4.91}, "Ge3": {"Vzz_1e21_V_per_m2": -8.41, "asymmetry": 0.94, "isotope": "73Ge", "quadrupole_coupling_size_MHz": 39.8, "highest_NQR_line_MHz": 6.14}, "Ge4": {"Vzz_1e21_V_per_m2": -6.03, "asymmetry": 0.99, "isotope": "73Ge", "quadrupole_coupling_size_MHz": 28.6, "highest_NQR_line_MHz": 4.36}, "Ge5": {"Vzz_1e21_V_per_m2": 5.8, "asymmetry": 0.59, "isotope": "73Ge", "quadrupole_coupling_size_MHz": 27.5, "highest_NQR_line_MHz": 4.45}, "Ge6": {"Vzz_1e21_V_per_m2": -10.3, "asymmetry": 0.01, "isotope": "73Ge", "quadrupole_coupling_size_MHz": 48.8, "highest_NQR_line_MHz": 8.13}}}, "ground_state": {"method": "r²SCAN", "program": "our DFT code", "energy_above_hull_meV_per_atom": 64, "magnetic_order_without_4f_moments": "none"}, "notes_on_the_results": {"notes": ["In 10²¹ V/m², Vzz comes out as +4.79 (asymmetry 0.84) at Ho1 and +3.59 (asymmetry 0.42) at Ho2. That isn't given as a value, since the 4f electrons are frozen as a round shell, which leaves out their own gradient.", "By Löwdin's projections, Cu's d orbitals hold 9.66 electrons, and dxy + dx²−y² − (dxz + dyz)/2 − dz² is 0.00, with z along the axis of Vzz. These counts move charge from anions to cations, so they compare only between sites with like neighbours, and to about 0.03 electron. A positive imbalance makes Vzz more positive, but uneven p orbitals, which aren't counted, often outweigh it.", "At Ge1, Ge2, Ge3, Ge4, Ge5 and Ge6, a coarser mesh of k-points may change the gradient by up to a quarter, or by 0.04 × 10²¹ V/m² where it is small.", "Where the asymmetry is near 1, Vzz's sign and axis say little."]}, "run_times": {"this_property": ["Our DFT code, r²SCAN single point with electric field gradients, 2 runs (9 atoms): 29 s (1,404 k-points) and 44 s (2,520 k-points) on 16 vCPUs (AMD EPYC).", "Our DFT code, r²SCAN single point (9 atoms, 560 k-points): 56 s on 4 vCPUs (AMD EPYC).", "Together these used 23 vCPU-minutes."]}}